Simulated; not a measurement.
{"fragment": "Co(CH3CH(CH2)CH3)Cl", "formula": "CoC4H9Cl", "abbreviations": {"CH3CH(CH2)CH3": "isobutyl, C4H9"}, "face": "CoAl(110)", "about": "Part of a network of reactions for the thermal atomic layer deposition of CoAl on itself. The slab was cut from the crystal at rev-vdW-DF2's lattice (a = 2.839 Å), and is 6.2 Å thick, with its lowest 50% of atoms held and Al and Co outermost. It's the face that NiAl and RhAl have lowest in rev-vdW-DF2, and its surface energy is 5% above that of CoAl's own lowest, (210), at the middle of the film's range of chemical potentials. In rev-vdW-DF2's tests of this slab with Cl, CO and an adatom, a finer k-mesh than the energies' moved an energy of adsorption by up to 0.02 eV (0.8%), a wider cell (where the site was the same) by 0.006 eV (0.3%), and more held layers by 0.04 eV (1.9%), where the percentages are of those energies' mean size. The clean slab has no moment in rev-vdW-DF2, but r²SCAN+rVV10 has a magnetic state that is 41 meV an atom lower, which isn't used.", "method": "Plane-wave PAW DFT. rev-vdW-DF2 made the structures and vibrations, from starts that learned potentials proposed, and r²SCAN+rVV10, optB88-vdW and RPBE are single points on those structures. optB88-vdW is close kin to rev-vdW-DF2, so their agreement shows little, and RPBE has no dispersion, so it binds large fragments too weakly. A star marks what is adsorbed. Each fragment is alone in its cell on a clean face, where a film that grows is crowded and rough. Energies are electronic, with no zero-point energy unless they say so. The slab is Al32Co32, with its lowest 32 atoms held, in a cell of 0.91 nm² by 25 Å, with a dipole correction. Its k-mesh is 2×2 shifted for structures and 3×3 shifted for energies, which are extrapolated from a Gaussian smearing of 0.2 eV. Each energy had a search for lower electronic states. rev-vdW-DF2's also tested for a magnet, and the other methods have spin only where it found one. Free molecules and solids were relaxed in rev-vdW-DF2 too, in cells and meshes of their own, and each method has one cutoff for them and the slab. Atoms count as bonded within 1.22 times the sum of their covalent radii plus 0.1 Å, and hollows of different stacking aren't told apart. Wavenumbers are with the slab held still, so by the reduced mass the stretch of a bond to one of its atoms is too low, by up to about half where that atom is much the lighter.", "search": "The learned potential PET-MAD relaxed 112 starts, which were made by docking it at random sites. It then tried 96 changes to the lowest. Another learned potential relaxed 144 more starts. DFT relaxed 5 of the proposed structures.", "known_errors": ["Against 9 binding energies of H, O and small molecules on Ru, Rh and Ir, derived from measurements, the mean absolute error was 0.33 eV (29% of the mean size) in rev-vdW-DF2, 0.49 (43%) in r²SCAN+rVV10, 0.33 (29%) in optB88-vdW and 0.29 (25%) in RPBE. In rev-vdW-DF2, all of them were too strong. RPBE's error is mostly that of NH₃ and two alkanes, which it binds too weakly or not at all. In rev-vdW-DF2, 7 differences between them of over 0.2 eV (0.61 on average) were 25% off, and 100% had the right sign. So rev-vdW-DF2 missed our pass mark (0.2 eV and 25%, with differences under 50% off and 85% right in sign). Trends between faces are barely tested. No measured case had a halogen, a precursor or a large ligand, or was on Mo or a compound.", "In all 26 whole reactions that were checked against tabulated enthalpies (of metal halides, carbonyls and RuO₄), all four methods put the way from the gaseous precursor to the film too far uphill, by a mean 1.6 to 1.9 eV a molecule (47% to 57% of the mean size). Their spread doesn't show this error, and how it's shared among the steps is unknown.", "A random 75 early fragments were searched again, about three times as hard and from another seed. In rev-vdW-DF2 that found a state over 0.1 eV lower (3% of a mean formation energy) in 6 of them, by at most 0.8 eV. The larger ones among them had had about 50 to 65 starts on PET-MAD, where later ones have 112."], "first_starts_that_became_something_else_on_PET-MAD": {"Co(CH3CH(CH2)CH3)* + Cl*": 8, "Co(CH3CH(CH)CH3)Cl* + H*": 1}, "formation_energy_eV": {"reaction": "Co(solid) + 4 CH4(g) + HCl(g) → Co(CH3CH(CH2)CH3)Cl* + 4 H2(g)", "rev-vdW-DF2": 1.79, "r²SCAN+rVV10": 2.1, "optB88-vdW": 1.72, "RPBE": 3.51, "range": "1.79 eV, 79% of their mean size (0.38 eV without RPBE)", "signs": "agree"}, "in_rev-vdW-DF2": {"bonded": "Co to 2 Al and 2 Co; C to 1 Co; Cl to 1 Co", "bonds_to_the_slab_Å": {"Co1–Al(s)": [2.29, 2.3], "Co1–Co(s)": [2.47, 2.58], "C2–Co(s)": [2.09], "Cl15–Co(s)": [2.29]}, "own_bonds_Å": {"Co1–C2": 2.04, "Co1–H4": 1.64, "C2–H4": 1.2, "C2–C5": 1.54, "C5–C7": 1.52, "C5–C11": 1.54, "Co1–Cl15": 2.16}, "bader_charge_e": -1.18, "bader_charges_e": {"Co1": -0.34, "C2": -0.29, "C5": 0.07, "C7": 0.01, "C11": 0.02, "Cl15": -0.52}, "work_function_eV": {"clean": 5.0, "with_it": 4.5}, "d_band_centre_of_the_bonded_atoms_when_clean_eV": -0.72, "moment_of_the_cell_μB": 0.76, "largest_move_of_a_slab_atom_Å": 0.22, "wavenumbers_cm-1": "60 72 78 108 112 155 184 199 208 228 239 259 289 340 397 420 540 643 797 867 911 942 1001 1069 1102 1151 1220 1264 1290 1324 1350 1360 1411 1442 1445 1573 1995 2673 2820 2913 2931 2942 2995 3001 3008", "poses_and_their_eV_above_it_on_the_structures_mesh": [["Co to 2 Al and 2 Co; C to 1 Co; Cl to 1 Co", 0.0], ["Co to 2 Al and 2 Co; C to 1 Co; H to 1 Co; Cl to 1 Co", 0.01], ["Co to 2 Al and 2 Co; C to 1 Co; H to 1 Co; Cl to 1 Co", 0.02], ["Co to 2 Al and 2 Co; Cl to 1 Co", 0.04]], "structure_Å": "Co1 0.00 0.00 1.57; C2 1.63 -1.10 2.11; H3 2.61 -0.62 2.29; H4 0.99 -0.37 2.82; C5 1.59 -2.41 2.91; H6 2.35 -3.10 2.48; C7 0.24 -3.12 2.88; H8 0.25 -4.05 3.47; H9 -0.04 -3.42 1.84; H10 -0.57 -2.47 3.24; C11 2.01 -2.15 4.37; H12 3.00 -1.68 4.41; H13 1.29 -1.49 4.87; H14 2.06 -3.09 4.94; Cl15 -1.65 1.22 2.24; Al(s) 0.85 1.27 -0.13; Al(s) -0.94 -1.23 -0.14; Co(s) -1.65 1.15 -0.05; Co(s) 1.55 -1.13 0.02"}, "doubts": ["Some of these results are doubtful; see the notes after them."], "notes_on_the_results": {"doubts": ["It has a moment, but r²SCAN+rVV10 would make the whole slab a magnet. So that method ran without spin, and its energy includes rev-vdW-DF2's change with spin, of -0.01 eV.", "It had the program's warning on its electronic state: unconfirmed state."]}, "run_times": ["a search for a fragment's poses with the learned potential PET-MAD (79 atoms): 583 s on 16 vCPUs (AMD EPYC).", "relaxations with a learned potential, and not DFT (79 atoms): 35 s on one shared H100.", "rev-vdW-DF2 relaxation of a slab, 6 runs (64 to 79 atoms): 17 to 1,044 s each on 16 vCPUs (AMD EPYC, Intel Xeon).", "rev-vdW-DF2 single point on a slab, with a search for lower electronic states, 4 runs (64 to 79 atoms): 11 to 401 s each on 16 vCPUs (AMD EPYC, Intel Xeon).", "r²SCAN+rVV10 single point on a slab, with a search for lower electronic states, 2 runs (64 to 79 atoms): 66 to 144 s each on 16 vCPUs (AMD EPYC).", "optB88-vdW single point on a slab, with a search for lower electronic states, 2 runs (64 to 79 atoms): 23 to 5,081 s each on 16 vCPUs (AMD EPYC, Intel Xeon).", "RPBE single point on a slab, with a search for lower electronic states, 2 runs (64 to 79 atoms): 18 to 987 s each on 16 vCPUs (AMD EPYC, Intel Xeon).", "rev-vdW-DF2 force constants of an adsorbate by finite differences in the DFT code, 3 runs (79 atoms): 754 to 1,305 s each on 16 vCPUs (AMD EPYC, Intel Xeon)."]}